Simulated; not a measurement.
{"formula": "Ga4Sb3As", "space_group": "I-42m", "property": "Seebeck coefficient against doping and temperature", "of": {"carriers": "electrons"}, "method": {"name": "Boltzmann equation at a constant relaxation time, on HSE06's bands with spin–orbit coupling, as our own script fitted them to its levels and r²SCAN's", "program": "The DFT code and BoltzTraP2 26.3.1", "known_error": "In our tests on 16 doped crystals with gaps under 1 eV in r²SCAN, it missed 66 measured coefficients by 20 μV/K in the median, and nine in ten by under 70."}, "notes": ["BoltzTraP2 interpolated the bands from 216 k-points that symmetry leaves distinct, and misses further points near the edges by about 1 meV.", "Each mass is that of one parabolic band with as many electrons and the same conductivity or Seebeck coefficient. Those are of the electrons alone, and count the undoped crystal's own among them.", "The values without an axis are for grains of all orientations side by side.", "While one sign of carrier conducts, the coefficient depends on how the relaxation time changes with energy, and not on its length. The second set of values has scattering in proportion to the density of states, which in doped crystals missed measurements by more, nearly always falling short, and sometimes had the wrong sign.", "Doping only moves the Fermi level in the static crystal's bands, which is crude at 10²¹ per cm³. Phonon drag and polarons are left out, and whether the crystal can be so doped or so heated isn't calculated.", "The remaining notes are on the crystal's structure and ground state.", "Without spin–orbit coupling, a narrow gap in r²SCAN+rVV10 of a compound of Sb, Te, Hg or Tl can be too wide as well as too narrow.", "With spin–orbit coupling a gap in r²SCAN+rVV10 is usually too narrow, so it needn't be nearer the real one than the gap without."], "caution": "Some of these results are doubtful; see the notes after them.", "structure": {"cell": {"a": 5.991, "c": 11.97}, "sites": [["Ga", "8i", 0.2371, 0.2371, 0.3794], ["Sb", "2a", 0, 0, 0], ["Sb", "4d", 0, 0.5, 0.25], ["As", "2b", 0, 0, 0.5]], "relaxed_in": "r²SCAN+rVV10", "starting_structure": "a calculated one from the Open Quantum Materials Database"}, "values": {"net_doping_per_cm3": [1e+18, 1e+19, 1e+20, 1e+21], "seebeck_coefficient_microvolt_per_K": {"300 K": [-291, -139, -53, null], "600 K": [-416, -233, -104, null], "900 K": [-460, -305, -153, null]}, "seebeck_coefficient_with_scattering_by_density_of_states_microvolt_per_K": {"300 K": [-132, -58, -15, null], "600 K": [-278, -122, -37, null], "900 K": [-352, -185, -61, null]}, "seebeck_coefficient_by_axis_microvolt_per_K": {"a": {"300 K": [-293, -141, -54, null], "600 K": [-419, -236, -106, null], "900 K": [-466, -309, -156, null]}, "c": {"300 K": [-287, -135, -50, null], "600 K": [-409, -226, -100, null], "900 K": [-449, -297, -147, null]}}, "conductivity_over_relaxation_time_1e18_per_ohm_m_s": {"300 K": [0.26, 2.1, 16, null], "600 K": [0.2, 1.9, 16, null], "900 K": [0.19, 1.7, 15, null]}, "conductivity_over_relaxation_time_by_axis_1e18_per_ohm_m_s": {"a": {"300 K": [0.26, 2.2, 17, null], "600 K": [0.21, 2.0, 16, null], "900 K": [0.2, 1.8, 16, null]}, "c": {"300 K": [0.25, 2.1, 14, null], "600 K": [0.19, 1.8, 14, null], "900 K": [0.17, 1.6, 13, null]}}, "undoped_seebeck_coefficient_microvolt_per_K": {"600 K": -325, "900 K": -226}, "undoped_seebeck_coefficient_with_scattering_by_density_of_states_microvolt_per_K": {"600 K": -542, "900 K": -355}, "undoped_seebeck_coefficient_by_axis_microvolt_per_K": {"a": {"600 K": -339, "900 K": -242}, "c": {"600 K": -297, "900 K": -193}}, "undoped_conductivity_over_relaxation_time_1e18_per_ohm_m_s": {"600 K": 0.003, "900 K": 0.064}, "undoped_conductivity_over_relaxation_time_by_axis_1e18_per_ohm_m_s": {"a": {"600 K": 0.003, "900 K": 0.066}, "c": {"600 K": 0.0029, "900 K": 0.06}}, "undoped_carriers_of_each_sign_per_cm3": {"600 K": 1e+16, "900 K": 2.5e+17}, "fermi_level_above_the_conduction_band_bottom_eV": {"300 K": [0.0, 0.08, 0.27, null], "600 K": [-0.09, 0.04, 0.25, null], "900 K": [-0.21, -0.02, 0.22, null]}, "conductivity_mass_in_electron_masses": {"300 K": [0.11, 0.13, 0.18, null], "600 K": [0.14, 0.15, 0.18, null], "900 K": [0.16, 0.16, 0.19, null]}, "seebeck_mass_in_electron_masses": {"300 K": [0.2, 0.25, 0.38, null], "600 K": [0.27, 0.3, 0.41, null], "900 K": [0.34, 0.35, 0.45, null]}, "highest_power_factor_over_relaxation_time_1e10_W_per_m_K2_s": {"300 K": 5.7, "600 K": 25, "900 K": 57}, "doping_at_that_power_factor_per_cm3": {"300 K": 4e+20, "600 K": 5e+20, "900 K": 6e+20}, "seebeck_coefficient_at_that_power_factor_microvolt_per_K": {"300 K": -31, "600 K": -64, "900 K": -93}, "with_a_coefficient_of_at_least_100_microvolt_per_K": {"highest_power_factor_over_relaxation_time_1e10_W_per_m_K2_s": {"300 K": 4.2, "600 K": 17, "900 K": 52}, "doping_at_that_power_factor_per_cm3": {"300 K": 2e+19, "600 K": 1e+20, "900 K": 4e+20}, "seebeck_coefficient_at_that_power_factor_microvolt_per_K": {"300 K": -112, "600 K": -100, "900 K": -101}}, "gap_of_these_bands_eV": 0.73}, "ground_state": {"method": "r²SCAN+rVV10", "program": "dft", "energy_above_hull_meV_per_atom": 15, "magnetic_order": "none"}, "notes_on_the_results": {"notes": ["The bands are r²SCAN's, corrected by a fit to HSE06's own levels at 39 k-points. Near the edges the fit misses a point that is left out of it by about 3 meV, on average.", "The bands have a gap of 0.73 eV, against a gap of 0.33 eV in r²SCAN with spin–orbit coupling. HSE06 was made self-consistent on a thin k-mesh, which can widen a narrow gap by about 0.05 eV.", "Within 0.3 eV of their bottom, the conduction bands have minima at Γ (one valley) and at the zone-boundary point k = (0.5, 0.5, 0) (2 valleys, 0.04 eV higher). Here k is in the reciprocal axes of the conventional cell. Valleys with a barrier of under 15 meV between them count as one.", "The undoped crystal's own electrons and holes change the coefficient by 10 μV/K or more up to 10¹⁸ per cm³ at 900 K, and the second set's often at heavier doping and lower temperature too. Those values hang on the gap, and on giving electrons and holes the same relaxation time.", "The undoped values hang on the gap, and the coefficient above all on the assumption that electrons and holes have the same relaxation time. At 600 K they hold only for a perfect crystal, since a real one's defects can outnumber so few carriers. At 300 K the gap is too wide for the sums to give them.", "A null Seebeck coefficient at one doping is where the Fermi level would lie over 0.5 eV beyond the gap, which wasn't calculated.", "The highest power factor is sought among the dopings of 10¹⁷ to 10²¹ per cm³ that give the coefficient the carriers' own sign, and leave the Fermi level within 0.5 eV of the gap. At 300, 600 and 900 K it is still rising at one of those limits. At 300, 600 and 900 K its coefficient is under 100 μV/K in size, so the carriers' own conduction of heat would leave a poor thermoelectric."]}, "run_times": {"this_property": ["r²SCAN single point, 2 runs (8 atoms): 8 s (75 k-points) and 8 s (200 k-points) on 4 vCPUs (Intel Xeon 6975P-C).", "r²SCAN single point with band energies, 2 runs (8 atoms, 147 k-points): 7 s (bands at 3 k-points) and 19 s (bands at 70 k-points) on 4 vCPUs.", "r²SCAN+SOC single point with band energies, 7 runs (8 atoms, 5×5×5 k-mesh): from 9 s (bands at 16 k-points) to 57 s (bands at 89 k-points) on 16 vCPUs, summing to 2.6 min.", "r²SCAN+SOC single point with band energies (8 atoms, 5×5×5 k-mesh, bands at 1 k-point): 43 s on 4 vCPUs (Intel Xeon Platinum 8488C).", "Gaussian-process model of a hybrid's correction to the bands, 3 runs: 1 to 2 s each on 4 vCPUs (AMD EPYC), summing to 5 s.", "HSE06+SOC single point with band energies, 2 runs (8 atoms, 16 k-points, light settings): 5.0 min (bands at 15 k-points) and 5.8 min (bands at 19 k-points) on 16 vCPUs (Intel Xeon).", "BoltzTraP2, band interpolation and Boltzmann transport (8 atoms, 18 bands, 216 irreducible k-points): 14 s on 4 vCPUs (AMD EPYC).", "BoltzTraP2, band interpolation and search for valleys (8 atoms, 18 bands, 216 irreducible k-points): 10 s on 4 vCPUs (AMD EPYC).", "Together these used 3.7 vCPU-hours."]}}